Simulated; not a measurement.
{"formula": "CaBi3O6", "space_group": "R-3", "property": "Seebeck coefficient against doping and temperature", "of": {"carriers": "electrons"}, "method": {"name": "Boltzmann equation at a constant relaxation time, on r²SCAN's bands with spin–orbit coupling", "program": "The DFT code and BoltzTraP2 26.3.1", "known_error": "In our tests on six undoped semimetals at 300 K, it had the wrong sign in four, and missed the measured coefficients by 9 to 177 μV/K. In later tests with the DFT code on ScAs and WSi₂, whose bands overlap by over 1 eV, it had the right signs, and missed their small coefficients by up to 7 μV/K. Our only test on a doped crystal whose bands overlap by over 0.1 eV in r²SCAN was Cu₃SbSe₄, which is really a semiconductor, and there it missed measured coefficients by up to 340 μV/K."}, "notes": ["Each mass is that of one parabolic band with as many electrons and the same conductivity or Seebeck coefficient. Those are of the electrons alone, and count the undoped crystal's own among them. The Seebeck mass is null where no such band was found.", "The values without an axis are for grains of all orientations side by side.", "While one sign of carrier conducts, the coefficient depends on how the relaxation time changes with energy, and not on its length. The second set of values has scattering in proportion to the density of states, which in doped crystals missed measurements by more, nearly always falling short, and sometimes had the wrong sign. Among undoped semimetals it had the measured sign in CoSi, NbP, NbAs, TaAs and ScAs, but on r²SCAN's bands not in Fe₂VAl.", "Doping only moves the Fermi level in the static crystal's bands, which is crude at 10²¹ per cm³. Phonon drag and polarons are left out, and whether the crystal can be so doped or so heated isn't calculated."], "caution": "Some of these results are doubtful; see the notes after them.", "structure": {"cell": {"a": 9.705, "c": 11.803}, "sites": [["Ca", "3a", 0, 0, 0], ["Ca", "3b", 0, 0, 0.5], ["Bi", "18f", 0.0282, 0.2637, 0.2153], ["O", "18f", -0.0282, 0.2011, 0.4008], ["O", "18f", 0.0395, 0.1889, 0.8619]], "relaxed_in": "r²SCAN", "starting_structure": "a calculated one from the Alexandria database"}, "values": {"net_doping_per_cm3": [1e+18, 1e+19, 1e+20, 1e+21], "seebeck_coefficient_microvolt_per_K": {"300 K": [10, 10, 10, 14], "600 K": [16, 16, 17, 28], "900 K": [20, 20, 22, 37]}, "seebeck_coefficient_with_scattering_by_density_of_states_microvolt_per_K": {"300 K": [11, 11, 12, 17], "600 K": [19, 19, 20, 32], "900 K": [23, 23, 25, 40]}, "seebeck_coefficient_by_axis_microvolt_per_K": {"a": {"300 K": [13, 13, 13, 17], "600 K": [25, 25, 26, 34], "900 K": [34, 34, 35, 47]}, "c": {"300 K": [10, 10, 10, 14], "600 K": [15, 15, 16, 27], "900 K": [18, 19, 20, 36]}}, "conductivity_over_relaxation_time_1e18_per_ohm_m_s": {"300 K": [150, 150, 150, 130], "600 K": [140, 140, 140, 130], "900 K": [140, 140, 130, 120]}, "conductivity_over_relaxation_time_by_axis_1e18_per_ohm_m_s": {"a": {"300 K": [21, 21, 21, 19], "600 K": [21, 21, 21, 18], "900 K": [20, 20, 20, 18]}, "c": {"300 K": [400, 400, 400, 360], "600 K": [390, 390, 390, 350], "900 K": [370, 370, 360, 340]}}, "undoped_seebeck_coefficient_microvolt_per_K": {"300 K": 10, "600 K": 16, "900 K": 20}, "undoped_seebeck_coefficient_with_scattering_by_density_of_states_microvolt_per_K": {"300 K": 11, "600 K": 19, "900 K": 23}, "undoped_seebeck_coefficient_by_axis_microvolt_per_K": {"a": {"300 K": 13, "600 K": 25, "900 K": 34}, "c": {"300 K": 10, "600 K": 15, "900 K": 18}}, "undoped_conductivity_over_relaxation_time_1e18_per_ohm_m_s": {"300 K": 150, "600 K": 140, "900 K": 140}, "undoped_conductivity_over_relaxation_time_by_axis_1e18_per_ohm_m_s": {"a": {"300 K": 21, "600 K": 21, "900 K": 20}, "c": {"300 K": 400, "600 K": 390, "900 K": 370}}, "undoped_carriers_of_each_sign_per_cm3": {"300 K": 2e+21, "600 K": 2e+21, "900 K": 2.1e+21}, "fermi_level_above_the_conduction_band_bottom_eV": {"300 K": [0.36, 0.36, 0.37, 0.42], "600 K": [0.36, 0.36, 0.37, 0.42], "900 K": [0.36, 0.36, 0.36, 0.42]}, "conductivity_mass_in_electron_masses": {"300 K": [0.63, 0.63, 0.65, 0.84], "600 K": [0.67, 0.67, 0.68, 0.87], "900 K": [0.74, 0.74, 0.76, 0.95]}, "seebeck_mass_in_electron_masses": {"300 K": [null, null, null, null], "600 K": [null, null, null, null], "900 K": [null, null, null, null]}, "overlap_of_these_bands_eV": 0.72}, "ground_state": {"method": "r²SCAN", "program": "dft", "energy_above_hull_meV_per_atom": 93, "magnetic_order": "none"}, "notes_on_the_results": {"notes": ["The undoped crystal's own electrons and holes change the coefficient by 10 μV/K or more up to 10²¹ per cm³ at 300 K, up to 10²¹ at 600 K and up to 10²¹ at 900 K, and the second set's often at heavier doping and lower temperature too. Those values, of which some even have their sign reversed, hang on the overlap, and on giving electrons and holes the same relaxation time. r²SCAN can close a real gap. HSE06 gives these bands no gap.", "The bands have an overlap of 0.72 eV, against an overlap of 0.71 eV without spin–orbit coupling. A narrow gap or an overlap can change much with the method, and these results with it.", "Within 0.3 eV of their bottom, the conduction bands have minima at a point near k = (0.02, 0, 1.07) (2 valleys). Here k is in the reciprocal axes of the conventional cell. Valleys with a barrier of under 15 meV between them count as one.", "BoltzTraP2 interpolated the bands from 725 k-points that symmetry leaves distinct, and misses further points in and around the overlap by about 6 meV.", "If the real crystal has a gap, even HSE06 may leave it too narrow or closed, since the structure was relaxed without one, which can move the bonds that set it.", "The undoped values hang on the overlap, and the coefficient above all on the assumption that electrons and holes have the same relaxation time.", "No doping that was calculated gives the coefficient the carriers' own sign, so they have no power factor.", "The remaining notes are on the crystal's structure and ground state.", "By the formula's charges, its Bi has a partly filled s shell, so in the real crystal those ions may split into two valences and open a gap. In our tests BaBiO₃, SrBiO₃ and BiO₂ were metals with one Bi site, but had gaps in lower forms with two."]}, "run_times": {"this_property": ["r²SCAN+SOC single point with band energies, 6 runs (20 atoms, 196 k-points): from 41 s (bands at 26 k-points) to 1.9 min (bands at 180 k-points) on 16 vCPUs (AMD EPYC), summing to 8.4 min.", "BoltzTraP2, band interpolation and Boltzmann transport (20 atoms, 6 bands, 725 irreducible k-points): 13 s on 4 vCPUs (AMD EPYC).", "BoltzTraP2, band interpolation and search for valleys (20 atoms, 6 bands, 725 irreducible k-points): 11 s on 4 vCPUs (AMD EPYC).", "Together these used 2.3 vCPU-hours."]}}